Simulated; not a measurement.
{"formula": "Bi4Te5S", "space_group": "Cm", "property": "one free layer's structure and bands, and the energy to peel it off the crystal", "method": {"name": "r²SCAN+rVV10, with HSE06 for the gap that is marked so", "program": "dft", "known_error": "In our tests its exfoliation energies lay within the wide scatter of measurements for three crystals and 35% under the one measurement for a fourth, the gaps of 11 monolayers were on average a fifth narrower than tunnelling spectra give on a substrate (which itself narrows them), and the ionisation energies of three dichalcogenides were within 0.15 eV of the usual values on a substrate, so that with the narrow gaps their affinities came out 0.4 to 0.6 eV too large, while wide-gap BN's ionisation energy was 1.5 eV too small. Those tests were all without HSE06."}, "notes": ["A layer's two faces differ, and the crystal's layers all point one way, so the free layer's energy includes that of the field across it, which the crystal lacks.", "Here k is in the reciprocal vectors of the layer's cell.", "The layer is polar, so its ionisation energies and affinities are for its lower face and then its upper one, by the heights in its structure.", "The layer's other figures leave out spin–orbit coupling.", "The shortest contact between the crystal's layers is Te–Te.", "The layer was relaxed with about 14 Å of vacuum between its images, keeping its symmetry, and wasn't tested for distortions or unstable vibrations. Its cell is converged to about 0.3% by its stress, with any steps made between relaxations in fixed cells.", "The space group and the ground state are the bulk crystal's, as are the sizes of the errors in the later notes, though their warnings about the method hold for the layer too.", "The remaining notes are on the crystal's structure and ground state.", "Without spin–orbit coupling, the gap in r²SCAN+rVV10 of a compound of Pb, Bi or Po can be far wider than the real one, as it is in PbTe and Bi₂Te₃.", "With spin–orbit coupling a gap in r²SCAN+rVV10 is usually too narrow, so it needn't be nearer the real one than the gap without."], "caution": "Some of these results are doubtful; see the notes after them.", "structure": {"free_layer": {"layer_group_in_its_standard_setting": "pm11", "cell": {"a": 4.313, "b": 7.458, "gamma": 90.0}, "columns": ["element", "x", "y", "height_Å"], "atoms": [["Bi", 0.5, 0.5977, -2.131], ["Bi", 0.0, 0.0797, -2.07], ["Bi", 0.5, 0.9217, 2.057], ["Bi", 0.0, 0.4189, 2.089], ["Te", 0.0, 0.4224, -3.829], ["Te", 0.5, 0.2539, -0.047], ["Te", 0.0, 0.7529, 0.022], ["Te", 0.5, 0.5867, 3.817], ["Te", 0.0, 0.0864, 3.829], ["S", 0.5, 0.9202, -3.371]], "relaxed_in": "r²SCAN+rVV10"}, "bulk_crystal": {"cell": {"a": 20.889, "b": 4.334, "c": 7.489, "beta": 97.02}, "sites": [["Bi", "2a", 0, 0, 0], ["Bi", "2a", 0.2014, 0, 0.4099], ["Bi", "2a", 0.4975, 0, 0.5208], ["Bi", "2a", 0.6968, 0, 0.9109], ["Te", "2a", 0.0997, 0, 0.707], ["Te", "2a", 0.2827, 0, 0.0996], ["Te", "2a", 0.5962, 0, 0.2099], ["Te", "2a", 0.7835, 0, 0.61], ["Te", "2a", 0.9164, 0, 0.315], ["S", "2a", 0.4359, 0, 0.8207]], "relaxed_in": "r²SCAN+rVV10", "starting_structure": "a calculated one, made by putting other elements into a structure from the Materials Project or the Crystallography Open Database and relaxing it with the learned potential PET-OMat"}}, "values": {"exfoliation_energy_meV_per_Å2": 17.8, "exfoliation_energy_meV_per_atom": 58, "layer_band_gap_eV": 1.29, "layer_gap_is_direct": false, "layer_least_direct_gap_eV": 1.47, "layer_valence_top_at": "a point near k = (0.1, 0.5)", "layer_conduction_bottom_at": "Γ", "layer_band_gap_hse06_eV": 1.48, "layer_band_gap_with_spin_orbit_eV": 0.42, "layer_ionisation_energy_eV": [5.92, 5.58], "layer_electron_affinity_eV": [4.63, 4.29], "layer_step_in_vacuum_level_eV": 0.34, "layer_magnetic_order": "none", "layer_thickness_between_outermost_nuclei_Å": 7.66, "layer_strain_when_freed_percent": {"least": -0.5, "greatest": -0.4}, "layer_spacing_in_the_crystal_Å": 10.37, "shortest_contact_between_layers_Å": 3.74}, "ground_state": {"method": "r²SCAN+rVV10", "program": "dft", "energy_above_hull_meV_per_atom": 28, "magnetic_order": "none"}, "notes_on_the_results": {"notes": ["Where the edges lie is less sure than the gap, since other valleys may come close.", "In HSE06, by the DFT code, at the same positions and without spin–orbit coupling or a dipole correction, the layer's gap is 1.48 eV, indirect by 0.21 eV. The crystal's gap in HSE06 is 0.86 eV.", "In the DFT code's r²SCAN+rVV10, with no dipole correction, the layer's gap is 0.42 eV with spin–orbit coupling and 1.29 eV without. The gaps alone don't show whether it has inverted the bands."]}, "run_times": {"this_property": ["r²SCAN+rVV10 single point, 9 runs (10 atoms, 140 k-points): 15 to 26 s each on 16 vCPUs (AMD EPYC), summing to 3.3 min.", "r²SCAN+rVV10 single point, 3 runs (10 atoms, cell with vacuum): from 38 s (15 k-points) to 50 s (18 k-points) on 4 vCPUs (AMD EPYC), summing to 2.3 min.", "r²SCAN+rVV10 relaxation in a fixed cell, 4 runs (10 atoms, 35 k-points, cell with vacuum): from 49 s (3 steps) to 72 s (5 steps) on 16 vCPUs (AMD EPYC), summing to 3.9 min.", "r²SCAN+rVV10 single point with band energies, 8 runs (10 atoms, 18 k-points, cell with vacuum): from 23 s (bands at 27 k-points) to 45 s (bands at 58 k-points) on 16 vCPUs (AMD EPYC), summing to 4.0 min.", "HSE06 single point with band energies (10 atoms, 18 k-points, bands at 5 k-points, cell with vacuum): 3.2 min on 32 vCPUs (AMD EPYC).", "HSE06 single point with band energies (10 atoms, 48 k-points, bands at 4 k-points): 4.4 min on 16 vCPUs (AMD EPYC).", "r²SCAN+rVV10+SOC single point with band energies, 2 runs (10 atoms, 15 k-points, cell with vacuum): 1.7 min (bands at 16 k-points) and 5.7 min (with a search for the band edges over many further k-points) on 16 vCPUs (AMD EPYC).", "Together these used 8.0 vCPU-hours."]}}